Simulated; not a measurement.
{"formula": "Hf5S8", "space_group": "R-3m", "property": "surface energy and work function", "of": {"face": "(1 0 -1 1)", "terminations": ["half a plane of S, with 2 Hf at 1.47 Å beneath it as cut", "half a plane of S, with 3 Hf at 1.48 Å beneath it as cut"]}, "method": {"name": "r²SCAN on a slab", "program": "dft", "known_error": "In our r²SCAN tests, work functions were 0.2 eV too low on average and up to 0.7 (37 faces of 16 crystals), and five elements' mean surface energies within 21% of measurement; compounds' are untested."}, "notes": ["The surface stress is rough: in our test on one face of a metal, it went from 0.8 to 1.9 N/m with the mesh and the thickness.", "The cut leaves half of one plane on each side, and a face that ends in a whole plane can have very different values.", "The cut breaks 13.3 Hf–S (2.53 to 2.58 Å) bonds per nm², for the two new faces together.", "The slab's two sides differ, so its energy and stress are their means, and any pair of numbers is in the order of the terminations.", "The slab is bare and stoichiometric. A learned potential (PET-OMat) chose its cut and starting positions, from which r²SCAN relaxed it, with its middle held. A reconstruction may have been missed, and no other thickness was tried.", "The values leave out spin–orbit coupling."], "caution": "Some of these results are doubtful; see the notes after them.", "values": {"mean_surface_energy_J_per_m2": 0.88, "work_function_eV": [5.27, 4.47], "mean_tensile_surface_stress_averaged_over_directions_N_per_m": 1.3, "outer_atoms_move_out_from_slab_middle_A": [{"S": 0.12}, {"S": {"least": -0.15, "greatest": -0.01}}]}, "structure": {"cell": {"a": 7.187, "c": 17.764}, "sites": [["Hf", "3a", 0, 0, 0], ["Hf", "3b", 0, 0, 0.5], ["Hf", "9d", 0.5, 0, 0.5], ["S", "6c", 0, 0, 0.2479], ["S", "18h", 0.1647, 0.8353, 0.5855]], "relaxed_in": "r²SCAN", "starting_structure": "a guess, made by putting other elements into another crystal's structure, and relaxing or resizing it with learned potentials", "slab": {"atoms": 26, "thickness_A": 11.7, "surface_cell": {"a": 7.19, "b": 7.23, "gamma": 119.8}}}, "ground_state": {"method": "r²SCAN", "program": "dft", "energy_above_hull_meV_per_atom": 0, "magnetic_order": "none"}, "notes_on_the_results": {"notes": ["Relaxing forms new Hf–S bonds of 2.62 Å in place of severed ones.", "It moves S atoms by up to 2.1 Å, so the values are of a face that has rearranged, and may no longer end as it was cut.", "The remaining notes are on the crystal's structure and ground state.", "Learned potentials relaxed some other structures of this formula and put them higher, and DFT didn't calculate them, so one may still be lower."]}, "run_times": {"this_property": ["The learned potential PET-OMat, first guess at the structure, which DFT may not use (13 atoms): 8 s on 4 vCPUs (AMD EPYC).", "The learned potential PET-OMat, screening and relaxations of candidate slabs, 3 runs (at most 112 atoms): from 81 s (1 face) to 5.0 min (13 faces) on 16 vCPUs (AMD EPYC), summing to 8.1 min.", "r²SCAN relaxation in a fixed cell, 4 runs (cell with vacuum): from 28 s (26 atoms, 36 k-points, 5 steps) to 90 s (39 atoms, 30 k-points, 7 steps) on 16 vCPUs (AMD EPYC), summing to 4.4 min.", "r²SCAN single point, 8 runs: from 24 s (13 atoms, 704 k-points) to 1.9 min (26 atoms, 440 k-points) on 16 vCPUs (AMD EPYC), summing to 8.2 min.", "Together these used 5.5 vCPU-hours.", "These runs were for 4 cuts of its faces together."]}}